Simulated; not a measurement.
{"formula": "Nb3Al2N", "space_group": "P4_132", "property": "thermal expansion", "method": {"name": "the quasi-harmonic approximation to first order (Grüneisen's relation), by finite displacements in r²SCAN", "program": "The DFT code for the forces and stresses, with our own scripts for the phonons and their sums", "known_error": "In our test of r²SCAN on 24 metals, mostly elements, the mean coefficient near 300 K was typically 10% from the measured one, and nine in ten were within 27%."}, "notes": ["The phonons are frozen waves at one special wavevector, in a supercell of 48 atoms, with the crystal pulled and pushed by up to 0.8%.", "The modes and the stiffness are kept as at 0 K, so above 300 K a real crystal's coefficient usually rises further than these do.", "The full quasi-harmonic approximation, which lets the crystal soften as it swells and here, as a simplification, takes each frequency as a straight line in the strain, is no surer than the first order.", "In our test, a finer set of wavevectors typically moved the Grüneisen parameter of a group of modes by under 0.1, but by up to 0.4, and its mean frequency by up to 6%.", "The listed modes are at the volume of 0 K, and their Grüneisen parameters are for pressure from all sides. A single mode's is less sure than a group's, above all at a low frequency.", "Left out are defects, melting and other changes of phase, and any anharmonicity beyond the modes' shift with strain.", "A mean coefficient is over the directions, and at one temperature unless a range is named. The bulk moduli are Reuss's bound. Those at 0 and 300 K are the static lattice's at those temperatures' volumes, so they have only the softening that comes from swelling. The modes are grouped by frequency, and their Grüneisen parameters are weighted by heat capacity. Those, the thermal pressures and any compliances are at the volume of 0 K with zero-point motion, and the mean coefficient is the thermal pressure over three times the modulus there."], "values": {"mean_linear_expansion_at_300_K_1e-6_per_K": 6.7, "mean_linear_expansion_by_temperature_1e-6_per_K": {"100 K": 3.0, "200 K": 5.6, "300 K": 6.7, "400 K": 7.2, "500 K": 7.5, "700 K": 7.7, "1000 K": 7.9, "1300 K": 8.0}, "mean_linear_expansion_from_300_to_1000_K_1e-6_per_K": 7.6, "fully_quasi_harmonic_expansion_at_300_K_1e-6_per_K": 6.9, "electrons_part_of_expansion_1e-6_per_K": 0.1, "mean_gruneisen_parameter_at_300_K": 1.67, "mean_frequency_by_third_of_the_modes_cm-1": {"lowest": 157, "middle": 242, "highest": 443}, "gruneisen_parameter_by_third_of_the_modes": {"lowest": 1.7, "middle": 1.7, "highest": 1.7}, "part_of_mean_expansion_by_third_of_the_modes_1e-6_per_K": {"lowest": 2.5, "middle": 2.3, "highest": 1.8}, "thermal_pressure_at_300_K_MPa_per_K": 4.1, "zero_point_swelling_percent_of_volume": 0.48, "volume_at_300_K_Å3_per_atom": 14.63, "density_at_300_K_g_per_cm3": 6.56, "static_bulk_modulus_GPa": 207, "bulk_modulus_at_0_K_GPa": 203, "bulk_modulus_at_300_K_GPa": 201, "heat_capacity_at_constant_pressure_at_300_K_J_per_K_mol_atoms": 21.6, "specific_heat_at_300_K_J_per_g_K": 0.374, "electrons_part_of_heat_capacity_J_per_K_mol_atoms": 0.3, "calculated_wavevectors": [{"at": "M", "modes_as_cm-1_and_gruneisen_parameter": [[110, 1.4], [110, 1.4], [114, 1.4], [114, 1.4], [129, 2.1], [129, 2.1], [131, 1.8], [131, 1.8], [145, 1.4], [145, 1.4], [159, 2.3], [159, 2.3], [166, 1.3], [166, 1.3], [169, 1.7], [169, 1.7], [169, 1.4], [169, 1.4], [194, 1.4], [194, 1.4], [196, 1.81], [196, 1.81], [196, 1.99], [196, 1.99], [208, 1.33], [208, 1.33], [211, 1.88], [211, 1.88], [214, 1.53], [214, 1.53], [217, 1.58], [217, 1.58], [224, 1.81], [224, 1.81], [229, 1.47], [229, 1.47], [229, 1.89], [229, 1.89], [240, 1.67], [240, 1.67], [262, 2.0], [262, 2.0], [272, 1.59], [272, 1.59], [295, 1.75], [295, 1.75], [300, 1.74], [300, 1.74], [312, 1.75], [312, 1.75], [322, 1.63], [322, 1.63], [353, 1.49], [353, 1.49], [376, 1.47], [376, 1.47], [385, 1.45], [385, 1.45], [389, 1.44], [389, 1.44], [484, 2.05], [484, 2.05], [496, 1.99], [496, 1.99], [503, 1.83], [503, 1.83], [518, 1.77], [518, 1.77], [581, 1.89], [581, 1.89], [598, 1.83], [598, 1.83]]}]}, "measured": ["Measured: density 6.61 g/cm³ (cubic, X-ray density from lattice parameter)."], "structure": {"cell": {"a": 7.036}, "sites": [["Nb", "12d", 0.125, 0.2051, 0.4551], ["Al", "8c", 0.0716, 0.0716, 0.0716], ["N", "4a", 0.375, 0.375, 0.375]], "relaxed_in": "r²SCAN", "starting_structure": "a calculated one from the Materials Project"}, "ground_state": {"method": "r²SCAN", "program": "dft", "energy_above_hull_meV_per_atom": 0, "magnetic_order": "none"}, "notes_on_the_results": {"notes": ["The wavevectors were chosen by the learned potentials PET-OMAD and PET-MAD, which give 4.4 and 7.7 × 10⁻⁶/K for the mean coefficient at 300 K, on structures that the potentials relaxed and DFT didn't. In our tests on smaller cells such a set typically missed a denser one's mean coefficient by 1%, and one time in ten by 4%.", "No mode at these wavevectors has a negative Grüneisen parameter.", "In DFT the crystal has no imaginary mode at the wavevectors that were calculated for these numbers, near the volume that zero-point motion gives it. The electrons are smeared by 0.25 eV, which can hide an instability that comes from states near the Fermi level. The crystal is stable throughout the zone in the learned potentials PET-OMAD, PET-MAD and PET-OMat, on structures that the potentials relaxed and DFT didn't.", "A separate calculation of its harmonic spectrum, by frozen waves, found no imaginary mode at its own wavevectors."]}, "run_times": {"this_property": ["The learned potential PET-OMAD, relaxation, and quasi-harmonic phonons in supercells (24-atom unit cell): 2.6 min on 4 vCPUs (AMD EPYC).", "The learned potential PET-MAD, relaxation, and quasi-harmonic phonons in supercells (24-atom unit cell): 4.3 min on 4 vCPUs (AMD EPYC).", "The learned potential PET-OMat, relaxation, and quasi-harmonic phonons in supercells (24-atom unit cell): 2.6 min on 4 vCPUs (AMD EPYC).", "r²SCAN single point, 10 runs (24 atoms, 108 k-points): 15 to 32 s each on 4 vCPUs (AMD EPYC), summing to 3.7 min.", "r²SCAN single point, 20 runs (48 atoms, 48 k-points): 40 s to 2.2 min each on 16 vCPUs, summing to 23 min.", "Together these used 7.1 vCPU-hours."]}}